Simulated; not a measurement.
{"formula": "LaTi0.5Ga0.5O3", "space_group": "Pnma", "property": "random alloy", "of": {"alloy": "LaTi1-xGaxO3", "x": 0.5}, "method": {"name": "r²SCAN+U (U = 1.4 eV on Ti) on a special quasirandom cell of 80 atoms, at 0 K and without the entropy of mixing; the gap is HSE06's without spin–orbit coupling, from that cell's highest filled level to its lowest empty one", "program": "The DFT code, and icet 4.0 for the arrangement", "known_error": "In our tests on seven magnetic oxides of Ti or V, HSE06's gap was 0.9 to 2.2 eV wider than the measured one."}, "notes": ["The gap is that of one small arrangement, whose outermost levels may lie on a few atoms, so it can differ in a larger cell.", "HSE06 can hold up the moments of an open d shell, and open a false gap in a compound that is really a metal, or make a real gap far too wide.", "r²SCAN+U can choose the wrong magnetic order for an end member, or give one to a crystal that really has none.", "The distances are means over each shared site's 6 nearest atoms."], "caution": "Some of these results are doubtful; see the notes after them.", "values": {"band_gap_eV": 2.14, "mixing_energy_meV_per_atom": 6.8, "interaction_parameter_eV_per_shared_site": 0.136, "formation_energy_eV_per_atom": -3.309, "net_spin_moment_μB_per_atom": 0.0, "mean_sizes_of_spin_moments_in_atomic_spheres_μB": {"Ti": 0.65}, "density_g_per_cm3": 6.66, "volume_Å3_per_atom": 12.26, "volume_above_vegards_law_percent": 0.4, "mean_nearest_neighbour_distances_Å": {"Ti–O": 2.04, "Ga–O": 2.0}}, "structure": {"cell": {"a": 5.589, "b": 7.858, "c": 5.582}, "sites": [["La", "4c", 0.037, 0.25, 0.4924], [{"Ti": 0.5, "Ga": 0.5}, "4a", 0, 0, 0], ["O", "4c", 0.489, 0.25, 0.5774], ["O", "8d", 0.2126, 0.5409, 0.7157]], "relaxed_in": "r²SCAN+U", "starting_structure": "one between the relaxed LaTiO3 and LaGaO3, both begun in the structure of LaTiO3, which is a measured one from the Crystallography Open Database"}, "ground_state": {"method": "r²SCAN+U", "program": "dft", "energy_above_hull_meV_per_atom": 43}, "notes_on_the_results": {"notes": ["Among measured and predicted phases the hull is of La2Ti2O7 (P2_1), LaGaO3 (Pnma), La2TiO5 (Pnma) and Ga, and lies 36 meV per atom below the end members in this structure, from which the mixing energy is taken.", "The cell's spins were started in the antiferromagnetic order that was found for LaTiO3, with its ions' orbitals filled as in the end members. No other start was tried, so a lower state may exist, and a real alloy's spins may be disordered. The mixing energy is taken from each end member's own lowest state, which for LaGaO3 has no moments.", "A U can give moments to a compound with one d electron that really has none, as it does the metal SrVO₃, and VO₂, whose ions really pair. An end member here has similarly small moments, so the alloy's values may share that doubt.", "The structure is the supercell's average, in LaTiO3's symmetry, and the atoms lie up to 0.08 Å from its sites. A learned potential took the relaxation's first steps, and DFT finished it.", "The formation energy is relative to double hcp La, α-Ga, Ti's fitted energy and O₂'s fitted energy."]}, "run_times": {"this_property": ["r²SCAN+U single point, 11 runs (20 atoms): from 8 s (72 k-points, light settings) to 18 s (90 k-points, spin-polarised, light settings) on 4 vCPUs (AMD EPYC), summing to 2.7 min.", "r²SCAN+U single point, 20 runs (spin-polarised): from 9 s (20 atoms, 72 k-points, light settings) to 35 s (20 atoms, 150 k-points) on 16 vCPUs (AMD EPYC), summing to 6.9 min.", "r²SCAN+U search for the lowest filling of the orbitals, 2 runs (20 atoms, 18 k-points, spin-polarised, light settings): 11 to 94 s each on 4 vCPUs (AMD EPYC).", "r²SCAN+U relaxation, 3 runs (20 atoms, spin-polarised): from 22 s (36 k-points, 8 steps) to 52 s (72 k-points, 9 steps) on 16 vCPUs (AMD EPYC), summing to 1.7 min.", "r²SCAN+U single point with band energies, 2 runs (20 atoms, 150 k-points, spin-polarised): 21 s (bands at 43 k-points) and 26 s (bands at 96 k-points) on 16 vCPUs (AMD EPYC).", "The learned potential PET-MAD, first guess at the structure, which DFT may not use (20 atoms): 12 s on 4 vCPUs (AMD EPYC).", "r²SCAN single point, 3 runs (20 atoms): from 16 s (36 k-points, spin-polarised) to 16 s (150 k-points) on 4 vCPUs (AMD EPYC), summing to 48 s.", "r²SCAN relaxation, 2 runs (20 atoms, 36 k-points): 16 s (5 steps) and 17 s (6 steps) on 4 vCPUs (AMD EPYC).", "r²SCAN single point with band energies, 2 runs (20 atoms, 150 k-points): 7 s (bands at 19 k-points) and 10 s (bands at 71 k-points) on 16 vCPUs (AMD EPYC).", "The learned potential PET-OMat, relaxations of the shaken end members, with the choice of their supercell (80 atoms): 45 s on 4 vCPUs (AMD EPYC).", "icet and the learned potential PET-OMat, search for a special quasirandom structure, and its relaxation to start DFT from (80 atoms): 42 s on 4 vCPUs (AMD EPYC).", "r²SCAN+U relaxation, unconverged (80 atoms, 12 k-points, spin-polarised, 6 steps): 7.9 min on 16 vCPUs (AMD EPYC).", "r²SCAN+U relaxation (80 atoms, 12 k-points, spin-polarised, 5 steps): 3.6 min on 16 vCPUs (AMD EPYC).", "r²SCAN+U single point (80 atoms, 48 k-points, spin-polarised): 6.8 min on 16 vCPUs (AMD EPYC).", "r²SCAN+U single point with band energies, 2 runs (80 atoms, 48 k-points, spin-polarised): 11 min (bands at 29 k-points) and 17 min (bands at 80 k-points) on 16 vCPUs (AMD EPYC).", "HSE06 single point (80 atoms, 8 k-points, spin-polarised): 4.6 min on 32 vCPUs (AMD EPYC).", "Together these used 18 vCPU-hours.", "Its runs, timed or not, include those on its pure end members."]}}